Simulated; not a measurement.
{"formula": "Sr7Zr(BO3)6", "space_group": "R-3", "property": "point defect", "of": {"defect": "Cr on Zr's site"}, "method": {"name": "r²SCAN supercell at one k-point, searched from several starting structures in PBEsol, corrected for its size, and set against HSE06's band edges", "program": "VASP 6.6.1, with our DFT code for the band edges and the permittivity, and pydefect 0.10.1 for the correction", "known_error": "Twenty-nine levels of Ti to Cu, nearly all in tetrahedral semiconductors, were 0.2 eV from measured ones on average, but both in gaps of over 3.5 eV were 0.8 too high; formation energies were 0.5 eV off for Schottky and Frenkel pairs, nearly all in halides, and a like calculation of neutral oxygen vacancies was 0.8 eV off."}, "notes": ["Charges from +2 to −2 were calculated, in a supercell of 64 atoms whose images lie 9.6 Å apart. There, at one mean-value k-point, away from Γ, VASP relaxed 25 defect structures with PBEsol, and then, with r²SCAN, the best at each charge that the defect held. A relaxation stops, often at its first step in the second functional, once it is predicted to gain under 4 meV more in the first or 8 meV in the second, and that gain is counted. One that runs out of steps may have up to 50 meV left. The size correction (after Kumagai and Oba) uses a static permittivity of 10.5 to 11.0 by axis.", "The remaining notes are on the crystal's structure and ground state.", "The gap in r²SCAN is typically 20 to 30% too narrow, by our tests."], "caution": "Some of these results are doubtful; see the notes after them.", "values": {"host_band_gap_eV": 5.86, "stable_charges": [2, 1, 0, -1, -2], "transition_levels": [{"charges": "+2/+1", "above_valence_band_eV": 0.25, "below_conduction_band_eV": 5.62}, {"charges": "+1/0", "above_valence_band_eV": 0.9, "below_conduction_band_eV": 4.97}, {"charges": "0/-1", "above_valence_band_eV": 1.86, "below_conduction_band_eV": 4.01}, {"charges": "-1/-2", "above_valence_band_eV": 5.15, "below_conduction_band_eV": 0.71}], "formation_energy_with_fermi_level_at_valence_band_top_eV": {"+2": -0.33, "+1": -0.08, "0": 0.82, "-1": 2.68, "-2": 7.83}, "formation_energy_with_fermi_level_in_mid_gap_eV": -0.26, "growth_for_these_energies": {"favours_the_defect": "most", "chemical_potentials_from_elements_at_0_K_eV": {"Cr": -4.15, "Zr": -8.46}, "in_equilibrium_with": ["solid Sr₃(BO₃)₂ from the Materials Project", "solid SrB₂O₄ from the Materials Project", "solid SrCrO₄ from the Materials Project", "solid Sr₃Cr(BO₃)₃ (structure by analogy)"]}, "unpaired_electrons": {"+2": 0, "+1": 1, "0": 2, "-1": 3, "-2": 4}, "capture_of_a_carrier": {"charge_before": 0, "captures": "electron", "zero_phonon_line_eV": 4.0, "relaxation_energy_eV": 0.99, "mean_phonon_energy_meV": 98, "huang_rhys_factor": 10.2, "classical_barrier_to_nonradiative_capture_eV": 2.28, "emission_peak_if_radiative_eV": 3.01, "emission_width_at_300_K_eV": 0.75}}, "structure": {"cell": {"a": 12.511, "c": 9.448}, "sites": [["Sr", "3a", 0, 0, 0], ["Sr", "18f", 0.0415, 0.4618, 0.3177], ["Zr", "3b", 0, 0, 0.5], ["B", "18f", 0.055, 0.1997, 0.2426], ["O", "18f", 0.0093, 0.7441, 0.7973], ["O", "18f", 0.0423, 0.1575, 0.3837], ["O", "18f", 0.0501, 0.8678, 0.1564]], "relaxed_in": "r²SCAN", "starting_structure": "a calculated one from the Materials Cloud three-dimensional crystals database, as copied in the data set Massive Atomic Diversity"}, "ground_state": {"method": "r²SCAN", "program": "our DFT code", "energy_above_hull_meV_per_atom": 0, "magnetic_order": "none"}, "notes_on_the_results": {"notes": ["Aligned by the mean electrostatic potential, HSE06's valence-band top lies 0.83 eV below r²SCAN's, and its conduction-band bottom 0.36 eV above r²SCAN's, whose gap is 4.67 eV with the supercell's settings. Unless it is said below, a deep level stays put while those edges move, so its depth changes by that edge's shift.", "At a charge of +2, it has 6 O at 1.85 Å, where Zr had 6 O at 2.08 Å. At a charge of +1, with one unpaired electron and 73% of the atoms' spin on one Cr, it has 6 O at 1.90 Å, where Zr had 6 O at 2.08 Å. At a charge of 0, with two unpaired electrons and 90% of the atoms' spin on one Cr, it has 6 O at 1.91 to 1.98 Å, where Zr had 6 O at 2.08 Å. At a charge of −1, with three unpaired electrons and 98% of the atoms' spin on one Cr, it has 6 O at 2.02 Å, where Zr had 6 O at 2.08 Å. At a charge of −2, with four unpaired electrons and 97% of the atoms' spin on one Cr, it has 6 O at 2.06 to 2.50 Å, where Zr had 6 O at 2.08 Å.", "At a charge of 0 the defect can capture an electron from the conduction-band bottom, which frees 4.00 eV. The atoms then move, by 1.9 amu^½ Å in mass-weighted distance, and give 0.99 eV to phonons, so the emission peaks at 3.01 eV. Of that relaxation, 0.44 eV is the correction for the cell's size, mostly for the ions' polarisation beyond it. The motion and its forces are only those within the cell. By the forces that set off that motion, the phonons' mean energy is 98 meV, and so the Huang–Rhys factor is 10. That makes the band 0.73 eV wide at half its height in the cold, and 0.75 eV at 300 K. The two states' parabolas cross 2.3 eV up, which is the classical barrier to capture without light. Any error in HSE06's gap passes into these energies. Stiff modes rule the phonons' mean energy, so the Huang–Rhys factor is a lower bound. This isn't the light of a transition within Cr's own d or f shells, which wasn't calculated. The electron is taken from its band's edge, though by this method it first traps itself in this crystal, by 1.13 eV, which would lower the zero-phonon line by as much. In our tests in GaN, this method's emission peaks were 0.15 to 0.9 eV too low.", "At a charge of +2 at least one starting structure didn't settle, or rearranged the whole cell, and is left out. Where Cr has a partly filled d or f shell, its levels are less sure, since r²SCAN misplaces such a shell. That near the valence-band top, and at so high a charge, (+2/+1) may not lie in the gap at all, given the error of the correction for the cell's size.", "O₂ is taken as no richer than at 1000 K and 1 bar, and all else is at 0 K. With the Fermi level less than 0.16 eV above the valence-band top, or less than 3.19 eV below the conduction-band bottom, its energy is below zero, so it would form until it had pushed the Fermi level back.", "The level (+2/+1) lies inside r²SCAN's own valence band, and would leave the gap if it moved with that edge to HSE06's. By this method, the last hole at a charge of +2 and +1 is bound hardly more deeply, if at all, than one that traps itself in the perfect crystal, which gains 1.04 eV with its self-interaction avoided. So it may belong or pass to the host, and those charges may not be stable. By this method, the last electron at a charge of −2 is bound hardly more deeply, if at all, than one that traps itself in the perfect crystal, which gains 1.13 eV with its self-interaction avoided. So it may belong or pass to the host, and that charge may not be stable. Only the nearest neighbours are listed, so longer bonds may be left out. HSE06 often makes so wide a gap too narrow, by a few tenths of an eV or, in the widest, by over 2 eV, so levels may lie further from one edge or both than is given, and one just inside the true gap may be missed. The edges' error also passes into the formation energies of charged states, and of those with a shallow or localised carrier."]}, "run_times": {"this_property": ["Our DFT code, r²SCAN single point (32 atoms, 3×3×3 k-mesh): 14 s on 4 vCPUs (AMD EPYC).", "Our DFT code, HSE06 single point with band energies (32 atoms, 3×3×3 k-mesh, bands at 1 k-point): 97 s on 16 vCPUs (AMD EPYC).", "Our DFT code, r²SCAN single point with band energies (32 atoms, 54 k-points, bands at 4 k-points): 9 s on 16 vCPUs (AMD EPYC).", "Our DFT code, r²SCAN DFPT Γ-point phonons, permittivity and Born charges with their ground state (32 atoms, 3×3×3 k-mesh, further k-points of its own for the field's response): 60 s on 16 vCPUs (AMD EPYC).", "pydefect, finite-size charge corrections, 23 runs: 1 to 3 s each on 4 vCPUs, summing to 50 s.", "Its runs, timed or not, include those on the perfect crystal, and any on an element, but not those behind its hull of competing phases."]}}